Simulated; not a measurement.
{"formula": "Sb4Te3Se3", "space_group": "Cm", "property": "spin–orbit splittings at the band edges", "method": {"name": "r²SCAN with spin–orbit coupling", "program": "dft", "known_error": "In our tests on 11 semiconductors with no atom heavier than tellurium, r²SCAN's split-off energies were typically 5% under the measured ones (in Carrier and Wei, arXiv:cond-mat/0403409), while its gaps are usually too narrow, and its spin splittings have had only one test against measurement (Sakano et al., arXiv:1205.3005)."}, "notes": ["The bands, and so the gap, were made self-consistent with spin–orbit coupling, with no atom moved.", "The remaining notes are on the crystal's structure and ground state.", "Without spin–orbit coupling, a narrow gap in r²SCAN+rVV10 of a compound of Sb, Te, Hg or Tl can be too wide as well as too narrow.", "With spin–orbit coupling a gap in r²SCAN+rVV10 is usually too narrow, so it needn't be nearer the real one than the gap without."], "structure": {"cell": {"a": 20.249, "b": 4.159, "c": 7.199, "beta": 96.97}, "sites": [["Sb", "2a", 0, 0, 0], ["Sb", "2a", 0.18, 0, 0.3885], ["Sb", "2a", 0.4971, 0, 0.4998], ["Sb", "2a", 0.6774, 0, 0.8991], ["Te", "2a", 0.4119, 0, 0.807], ["Te", "2a", 0.7654, 0, 0.5897], ["Te", "2a", 0.9111, 0, 0.3008], ["Se", "2a", 0.0897, 0, 0.6987], ["Se", "2a", 0.253, 0, 0.088], ["Se", "2a", 0.5885, 0, 0.1969]], "relaxed_in": "r²SCAN+rVV10", "starting_structure": "a calculated one from the Materials Project"}, "values": {"r²SCAN_gap_without_the_coupling_eV": 0.23, "r²SCAN_gap_with_the_coupling_eV": 0.0}, "measured": ["Measured on Sb2Se1.5Te1.5 (alloy): optical gap 0.09 eV (optical properties)."], "ground_state": {"method": "r²SCAN+rVV10", "program": "dft", "energy_above_hull_meV_per_atom": 3, "magnetic_order": "none"}, "notes_on_the_results": {"notes": ["With the coupling any gap is under 0.05 eV in this functional, so there are no band edges to tell of."]}, "run_times": {"this_property": ["r²SCAN single point, 2 runs (10 atoms): 26 s (36 k-points) and 31 s (144 k-points) on 4 vCPUs.", "r²SCAN single point with band energies, 2 runs (10 atoms, 100 k-points): 3 s (bands at 5 k-points) and 3 s (bands at 127 k-points) on one H100 GPU.", "r²SCAN single point with band energies (10 atoms, 100 k-points, bands at 5 k-points): 18 s on 4 vCPUs (AMD EPYC 9R45).", "r²SCAN+SOC single point with band energies (10 atoms, 60 k-points, with a search for the band edges over many further k-points): 56 s on 16 vCPUs (AMD EPYC).", "Together these used 20 vCPU-minutes and 6 s of an H100."]}}